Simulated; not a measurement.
{"formula": "Sm3GaO6", "space_group": "Cmc2_1", "property": "large polarons", "method": {"name": "r²SCAN, by Fröhlich's model and Feynman's solution of it, from the band masses, the Born charges and the vibrations at Γ", "program": "our DFT code", "known_error": "In our tests on six simple semiconductors and halides, the electrons' coupling lay within 20% of the value that follows from measurements in five (listed by Devreese, arXiv:cond-mat/0004497) and was half of it in CuCl (whose measured phonon we took from memory), and holes, edges of d or f bands and compounds of Pb, Bi or Po weren't tested; none of those tests used our PAW files with 4f in the core."}, "notes": ["With 4f held in the core, the band edges are those of the other electrons, and the real crystal may have a 4f level between them.", "Masses are in electron masses, at the polar phonons' energy from each band edge, and α is the Fröhlich coupling. The model leaves out short-range forces, which can trap a carrier whatever its α.", "Here k is in the reciprocal vectors of the cell that is given.", "The remaining notes are on the crystal's structure and ground state.", "Sm is calculated as trivalent, with its 4f electrons held in the core, so their moment and levels are left out. Its PAW file is pslibrary's, regenerated with an added f projector that was set by agreement with VASP.", "Sm's empty 4f level may really lie below the conduction band, and narrow the gap.", "The gap in r²SCAN is usually too narrow, unless a real 4f level lies inside it."], "values": {"electron_frohlich_coupling": 1.84, "electron_polaron_binding_meV": 121, "electron_polaron_mass_m_e": 0.69, "hole_frohlich_coupling": 4.66, "hole_polaron_binding_meV": 319, "hole_polaron_mass_m_e": null, "mean_longitudinal_polar_phonon_meV": 64}, "structure": {"cell": {"a": 9.072, "b": 11.37, "c": 5.527}, "sites": [["Sm", "4a", 0, 0.1034, 0], ["Sm", "8b", 0.1928, 0.3942, 0.0454], ["Ga", "4a", 0, 0.3077, 0.5782], ["O", "4a", 0, 0.2845, 0.2488], ["O", "4a", 0, 0.4591, 0.7121], ["O", "8b", 0.1554, 0.2386, 0.7489], ["O", "8b", 0.1597, 0.0142, 0.2742]], "relaxed_in": "r²SCAN", "starting_structure": "a measured one from the Crystallography Open Database"}, "ground_state": {"method": "r²SCAN", "program": "our DFT code", "energy_above_hull_meV_per_atom": 0, "magnetic_order_without_4f_moments": "none"}, "notes_on_the_results": {"notes": ["ε∞ is 3.97 and ε₀ is 13.9, and 1/ε∞ − 1/ε₀, as a mean over directions, is 0.180. The longitudinal polar modes that screen most lie between 48 and 82 meV.", "Electrons, at Γ: the conductivity mass is 0.49, and α uses ⟨√m⟩² = 0.48. Summed over the polar modes, α is 1.84, and with a mean phonon of 64 meV the length √(ħ/2mω) is 11.2 Å. The polaron is bound by 121 meV, and its mass is 0.69.", "Holes, at the zone-boundary point k = (0, 1, 0): the conductivity mass is 2.3, and α uses ⟨√m⟩² = 3.0. Summed over the polar modes, α is 4.66, and with a mean phonon of 64 meV the length √(ħ/2mω) is 4.4 Å. The polaron is bound by 319 meV, and its mass is 13. With the band's anisotropy, the coupling adds to the polaron's mass, to first order, as α = 7.01 would in a round band. By direction and band, the masses run from about 0.72 to 11 or more, so one mass stands for them only roughly. The polaron's mass counts as no value, since at so strong a coupling it rises steeply with any error in α, and the carrier may trap itself. Many carriers would lie further from the edge than the band was followed, so the conductivity mass and the polaron's mass are rough.", "Each band within 0.12 eV of an edge is calculated out to 0.4 Å⁻¹ from it, and interpolated smoothly between the calculated directions. The conductivity mass is from the carriers' mean squared speed in those bands, by Boltzmann's weights. Their kT is set to two fifths of the phonons' energy, so that a parabolic band's current would be carried at that energy.", "For the coupling and the range of masses, a band is taken as a parabola in each direction, which understates α and the polaron's mass where it flattens further out. Where it doesn't reach the phonons' energy, the parabola is fitted where it comes nearest to that, and is rough. In the coupling, a split-off band counts by its Boltzmann factor at 300 K, or is left out if it's over 0.04 eV away and flat in some direction. A polaron's mass is the conductivity mass times the factor that Feynman's whole solution gives for the ellipsoid that best fits its band."]}, "run_times": {"this_property": ["Our DFT code, r²SCAN DFPT Γ-point phonons, permittivity and Born charges with their ground state (20 atoms, 36 k-points, 96-point k-mesh for the field's response in a reduced basis): 6.3 min on 16 vCPUs (AMD EPYC).", "Our DFT code, r²SCAN single point with band energies, 2 runs (20 atoms, 36 k-points, bands at 56 k-points): 13 to 15 s each on 16 vCPUs (AMD EPYC).", "Our DFT code, r²SCAN single point with band energies (20 atoms, 36 k-points, bands at 5 k-points): 15 s on 4 vCPUs (AMD EPYC).", "Together these used 1.8 vCPU-hours."]}}